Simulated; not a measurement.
{"formula": "NaAuGe", "space_group": "Imm2", "property": "orbital make-up of the electronic states", "method": {"name": "r²SCAN, with Löwdin's projections of the states", "program": "our DFT code", "known_error": "In our tests on 61 crystals, our DFT code and VASP agreed within 0.05 eV on a centre and 1 point on a share nine times in ten, but another choice of orbitals often changes a share by 10 to 60% of itself, and typically moves a centre by 0.1 eV, or by 0.3 for an early metal's d and 0.7 for a metal's p."}, "notes": ["Our DFT code projects the states on free atoms' orbitals, made orthogonal by Löwdin's method, and our own script averages over energy, so counts and shares are approximate.", "A shell's centre is the mean energy of the middle 80% of its filled states, over all its element's atoms, and its marks are the means around their 10% and 90% points. Its count includes its share of the bonds, so a formally empty shell has one too.", "Energies are from the Fermi level, and states are counted down to −12 eV, or −17 for Ge 4s and Ge 4p. A shell may have gaps between its marks, so its centre is a mean and needn't be a level. Weight in a distant band can pull a mark far out, and the centre too.", "Densities of states are of both spins, and are converged to about 5%, except beside narrow peaks and in dips. Those at the Fermi level are averaged over about 0.1 eV, so beside a steep edge they take in its tail.", "The rest of the states lies in shells that aren't named, such as most elements' outer s, or in no orbital, as between the atoms. Most metals' empty p shells aren't projected on, so their neighbours' counts and shares take in part of that weight.", "These states are calculated without spin–orbit coupling, which would split Au 5d."], "caution": "The crystal's structure or ground state is in some doubt; see the notes after the results.", "structure": {"cell": {"a": 4.429, "b": 7.237, "c": 7.54}, "sites": [["Na", "2a", 0, 0, 0], ["Na", "2b", 0, 0.5, 0.1224], ["Au", "4d", 0, 0.2055, 0.4051], ["Ge", "4d", 0, 0.3239, 0.7286]], "relaxed_in": "r²SCAN", "starting_structure": "a measured one from the Crystallography Open Database"}, "values": {"filled_shells": {"Au 5d": {"electrons_per_atom": 9.7, "centre_eV": -4.58, "lower_mark_eV": -5.4, "upper_mark_eV": -3.2}, "Ge 4s": {"electrons_per_atom": 1.6, "centre_eV": -8.37, "lower_mark_eV": -10.5, "upper_mark_eV": -2.4}, "Ge 4p": {"electrons_per_atom": 3.1, "centre_eV": -2.88, "lower_mark_eV": -6.1, "upper_mark_eV": -0.5}}, "states_at_the_fermi_level_per_eV_per_atom": 0.26, "mean_states_per_eV_per_atom_in_ranges_from_the_fermi_level": {"−1.5 to 0 eV": 0.37, "−0.3 to 0 eV": 0.29, "0 to 0.3 eV": 0.24, "0 to 1.5 eV": 0.19}, "shares_at_the_fermi_level_percent": {"Ge 4p": 66, "Au 5d": 12, "Ge 4s": 6, "the rest": 16}, "states_at_the_fermi_level_per_eV_per_atom_of_its_element": {"Au 5d": 0.094, "Ge 4s": 0.051, "Ge 4p": 0.52}}, "ground_state": {"method": "r²SCAN", "program": "our DFT code", "energy_above_hull_meV_per_atom": 0, "magnetic_order": "none"}, "notes_on_the_results": {"notes": ["Within 1.5 eV of the Fermi level the density of states, per eV and atom and averaged over about 0.1 eV, is highest (0.45) at −1.20 eV. Within 1.5 eV of the Fermi level it is lowest (0.14) at +1.05 eV.", "The remaining notes are on the crystal's structure and ground state.", "Learned potentials relaxed some other structures of this formula and put them higher, and DFT didn't calculate them, so one may still be lower."]}, "run_times": {"this_property": ["Our DFT code, r²SCAN single point with density of states (6 atoms, 9×9×9 k-mesh, 17×17×17 k-mesh for the density of states): 36 s on 16 vCPUs (AMD EPYC)."]}}